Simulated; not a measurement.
{"formula": "CsGaO2", "space_group": "Pbca", "property": "Bader charges", "method": {"name": "r²SCAN, with Bader's analysis of the density", "program": "our DFT code", "known_error": "In our tests on over 100 crystals, our DFT code's and VASP's mean charges of an element differed by 0.01 e in the median, and by about 0.3 e at most, in perchlorates, where our DFT code's match a calculation with all the electrons."}, "notes": ["A Bader charge is not an oxidation state: in a salt it's usually smaller, and in an alloy it also counts how the atoms share the space.", "Our own script averages the atoms' charges, and gives any maximum of the density on a bond between two like atoms of a non-metal or metalloid to those atoms.", "The remaining notes are on the crystal's structure and ground state.", "The gap in r²SCAN is typically 20 to 30% too narrow, by our tests."], "caution": "The crystal's structure or ground state is in some doubt; see the notes after the results.", "values": {"mean_charges_e": {"Cs": 0.84, "Ga": 1.93, "O": -1.39}, "mean_basin_volumes_Å3": {"Cs": 30.2, "Ga": 8.6, "O": 16.1}}, "structure": {"cell": {"a": 5.831, "b": 11.713, "c": 16.663}, "sites": [["Cs", "8c", 0.2102, 0.2436, 0.1871], ["Cs", "8c", 0.2489, 0.0074, 0.5627], ["Ga", "8c", 0.2235, 0.2437, 0.4373], ["Ga", "8c", 0.2466, 0.0041, 0.8121], ["O", "8c", 0.0386, 0.5119, 0.2292], ["O", "8c", 0.0593, 0.7242, 0.0146], ["O", "8c", 0.1979, 0.6069, 0.3889], ["O", "8c", 0.2066, 0.1455, 0.859]], "relaxed_in": "r²SCAN", "starting_structure": "a calculated one from the Materials Cloud three-dimensional crystals database, as copied in the data set Massive Atomic Diversity"}, "ground_state": {"method": "r²SCAN", "program": "our DFT code", "energy_above_hull_meV_per_atom": 12, "magnetic_order": "none"}, "notes_on_the_results": {"notes": ["The remaining notes are on the crystal's structure and ground state.", "The crystal lies 12 meV per atom above another structure of this formula, one built by analogy with a form of CsCoO₂, in space group Cmce."]}, "run_times": {"this_property": ["Our DFT code, r²SCAN single point with Bader charges (64 atoms, 40 k-points): 1.8 min on 16 vCPUs (Intel Xeon)."]}}